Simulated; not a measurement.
{"formula": "ZrNCl", "space_group": "R-3m", "property": "vacancy", "of": {"defect": "Cl vacancy", "charge": 0}, "method": {"name": "r²SCAN+rVV10 supercell, relaxed in a fixed cell", "program": "our DFT code", "known_error": "In 25 pure metals the vacancy's energy was 0.3 eV from the measured one on average and up to 1.1 eV off, and five vacancies other than O's in compounds with a gap were 0.2 to 1.1 eV too low; no alloy or metallic compound was checked, and of magnetic compounds only two oxides, whose O vacancies were 0.3 and 0.9 eV too high."}, "notes": ["It is in a supercell of 72 atoms that repeats every 10.8 Å.", "In the compound the chemical potential of Cl is at most its element's, and wherever it is lower, the vacancy costs less by as much.", "This functional tends to spread electrons that may really be localised, with a distortion and a deep level, and no starting structure was made to localise a single one.", "Only the neutral defect was calculated, though in a crystal with a gap a charged one may cost less.", "The remaining notes are on the crystal's structure and ground state.", "The gap in r²SCAN+rVV10 is typically 20 to 30% too narrow, by our tests."], "caution": "Some of these results are doubtful; see the notes after them.", "values": {"formation_energy_with_its_atom_put_in_its_element_eV": 4.04, "the_same_with_no_atom_moved_eV": 4.41, "element_as": "Cl₂ molecules", "change_of_net_moment_muB": null}, "structure": {"cell": {"a": 3.605, "c": 27.67}, "sites": [["Zr", "6c", 0, 0, 0.1193], ["N", "6c", 0, 0, 0.1976], ["Cl", "6c", 0, 0, 0.3876]], "relaxed_in": "r²SCAN+rVV10", "starting_structure": "a measured one from the Crystallography Open Database"}, "ground_state": {"method": "r²SCAN+rVV10", "program": "our DFT code", "energy_above_hull_meV_per_atom": 0, "magnetic_order": "none"}, "repeats": [{"of": "a vacancy", "report": ["Where the record gives no value, any figure that this repeat has for it isn't a value either.", "Vacancy of Cl, by VASP in r²SCAN+rVV10, with the atoms where our DFT code left them: 4.03 eV, against Cl₂ molecules. VASP was run without spin, since the first relaxation ended with no moment, so it doesn't check the moment.", "It ran on the relaxation's k-points, where it gave 4.09 eV, and takes the first calculation's correction for finer ones and for band filling. Its own bands weren't checked for crowding by electrons or holes.", "The repeat keeps the first calculation's atoms and supercell, so it doesn't show whether a lower form was missed, or test the supercell's size. In so small a cell, the energy can still lie 0.5 eV from a lone defect's."]}], "notes_on_the_results": {"notes": ["Relaxing moves the nearest atoms: 3 Zr by 0.11 Å outwards; 3 N by 0.11 Å inwards.", "It has no moment in this cell, where both spins share an odd number of electrons equally, though a lone vacancy would have at least one unpaired. The crystal's gap in r²SCAN+rVV10 is 2.04 eV, and the vacancy leaves 1.0 electrons in the conduction band or near it. Electrons or holes crowd the band of so small a cell, and an estimate of that, 0.06 eV, has been taken off the energy. Even so, the vacancy's energy can lie 0.5 eV from a lone one's.", "A learned potential (PET-OMat) gave DFT its first guess, and found no other low minimum by pushing the atoms around this vacancy.", "The remaining notes are on the crystal's structure and ground state.", "Learned potentials relaxed some other structures of this formula and put them higher, and DFT didn't calculate them, so one may still be lower."]}, "run_times": {"this_property": ["The learned potential PET-OMat, relaxations of a supercell with a vacancy (71 atoms, 1 defect position): 29 s on 16 vCPUs (AMD EPYC).", "Our DFT code, r²SCAN+rVV10 relaxation in a fixed cell, 2 runs (8 k-points, 5 steps): 45 s (72 atoms) and 50 s (71 atoms) on 16 vCPUs (Intel Xeon).", "Our DFT code, r²SCAN+rVV10 single point, 4 runs (71 atoms): from 26 s (8 k-points) to 63 s (8 k-points, spin-polarised) on 16 vCPUs, summing to 3.1 min.", "Our DFT code, r²SCAN+rVV10 single point, 2 runs (6 atoms): 13 s (96 k-points) and 19 s (324 k-points) on 4 vCPUs (Intel Xeon).", "Together these used 85 vCPU-minutes.", "Its runs, timed or not, include those on the perfect crystal, but not any shared ones behind its element's energy."]}}